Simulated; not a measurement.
{"film": "amorphous In–Ti oxide (In:Ti = 5:1)", "defect": "a proton", "series": "Protons in whole cells of amorphous oxides, from film to film", "method": "Plane-wave PAW DFT in our DFT code, at the one k-point (¼, ¼, ¼) and at the film's own fixed lattice. r²SCAN found the structures, with the middle of a smooth cutoff at 330 eV in the searches and then at 540 eV. HSE06, DD-PBE0 and HISS are single points at those structures, at 510 eV. DD-PBE0 has 1/ε∞ = 0.24 of exact exchange, by the film's calculated ε∞, and HISS is a double range-separated hybrid. An even number of electrons was relaxed without spin, and then tested for a lower magnetic state in r²SCAN, but in the hybrids' single points only where Ti has about a fifth or more of r²SCAN's highest filled level. \"HSE06, relaxed\" has each structure converged again in HSE06. The search alone was at the k-point (½, ½, ½). A site is named by the metals about its O in the perfect film. The proton was relaxed from three starts on every O, and from more on the lower ones, with no anneal of the film. The hydride was relaxed in holes throughout the cell, and again about the lowest. No search was made for single electrons on one or two Ti ions, which r²SCAN may not hold. A minimum or a hop wasn't kept if its atoms that move over 0.5 Å are 20 or more, and form a chain across the cell, and so join their own images. A glass can relax for good when it's disturbed. So at low or limiting minima the defect was undone and the film relaxed, and any gain of over 0.05 eV was added back there, and at each minimum that is nearer to that film than to the first. That test can miss a gain, so a low site may still owe some of its depth to one. It can also find a gain that a form hadn't taken, which puts that form too high. At −1, H was also searched throughout the cell as a hydroxyl beside two electrons that metals trap, mostly by drawing two metals together as the O between them made way, or by making room for a lone pair on any Sn, Sb or Ge. That search was at (¼, ¼, ¼), and passed over any form whose undoing left the glass itself lower. Each such form has its own correction for images. It had no hops, so how fast it arises is unknown. The table's energies are r²SCAN single points at 540 eV on the search's structures. An O's lowest minimum may also be one that the search for hops came upon, and the low sites were searched hardest. The cell's lowest were relaxed again at 540 eV. A formation energy has the Fermi level at the same method's conduction edge, with the atoms at rest, counts O from ½O₂ and H from ½H₂, and has Kumagai and Oba's correction for a charge's images, as the mean over the cell's converged structures at that charge. The level is the Fermi level at which the lowest forms that were found at the two charges tie, wherever they lie in the cell. It's counted from that edge, so one in the gap is negative. Lengths, charges and harmonic wavenumbers are r²SCAN's. A metal counts as bonded to O and to H within 2.65 and 2.45 Å for In and 2.55 and 2.3 Å for Ti. A bond to O is broken or made if it passes that by 0.15 Å on both sides.", "film's_making": "The film is modelled by 6 cubic and periodic cells of 155 atoms, with no surface and no hydrogen of their own. They're fully oxidised (In at +3, Ti at +4), so no cation dopes them, and they have no carriers. A learned potential cooled each from a melt, at 30 K/ps from 1,900 to 700 K, at no pressure. Its cations began mixed at random, and cells so small can't show whether they would separate. 1 more of this film's cells was dropped for beginning to crystallise. r²SCAN relaxed the cells to zero pressure, though a cube keeps a shear stress, mostly of 1 to 2 GPa, and aged them: it put a vacancy (neutral, and +2) or a proton at each O, or a hydride beside each metal atom, relaxed, undid that and relaxed again, and kept forms that were over 0.04 eV lower with no O–O or metal–metal bond. A wider search can still find lower ones. A sputtered or ALD film isn't made so, and its structure may differ.", "known_errors": "The following tests are of the same methods in amorphous In–Ga–Zn oxides, and not in this film. In six cells of different compositions, r²SCAN's search for the proton went on with more starts at every O and about 70% more hops, which lowered the lowest site in one, by 0.06 eV. An anneal by a learned potential, of 32 ps at up to 900 K, then led to a deeper site in two, by 0.12 and 0.18 eV (9 and 15% of the long-range barrier), or in all six, by up to 0.5, if changes that span the cell count. None of those cells was of lowered density. Some of a site's depth in a hybrid may be a gain of the film's that r²SCAN lacks. The remaining tests were of defects at single sites in such films. Forms in five compositions were relaxed again in cells eight times as large, in r²SCAN at the lower cutoff and with no new search. Some bare vacancies then gave their electrons to the band, and fell by 0.4 to 1.5 eV (30% of r²SCAN's gap or more), so the small cell can hold forms that a film wouldn't. They were all three neutral ones whose filled level lay within 0.3 eV of the conduction edge, three of 13 from there to 0.7, and seven of nine at +1 within 0.6, but none of 13 deeper forms. With electrons kept at the defect, 39 levels moved by 0.05 eV (root mean square; 4% of that gap), and 81 formation energies by 0.06, but 20 others, in which more than five atoms move over 0.5 Å, by 0.18 (15%). At the same structures, 16 r²SCAN levels differed in VASP by 0.04 eV, and 40 formation energies by 0.07 (root mean squares; 3 and 5% of the gap). From each method's conduction edge, 29 levels lay on average 0.57 eV higher in r²SCAN than in the RPA with G₀W₀'s edge, and 0.40 higher in HSE06 (19 and 14% of G₀W₀'s gap). DD-PBE0's and HISS's differed from the RPA's by 2 and 5% of it (root mean squares), though their gaps are 17% wider. Those tests were made before the hydroxyl was searched at −1. With about twice the starts its energy stayed within 0.05 eV at 17 of 24 sites, fell at six, by up to 0.3 eV (about 25% of r²SCAN's gap), and rose at one, by 0.4. A site then also starts from the whole cell's other minima, which lowered about one in eight, by a median of 0.3 eV and up to 1.2. Others may be missed by as much. In cells eight times as large, 20 forms with two electrons trapped beside one H were relaxed again too. Five of the nine whose filled level lay over r²SCAN's conduction edge or within 0.3 eV of it gave them to the band, but none of 11 deeper ones. With their electrons kept, their levels moved by 0.05 eV (root mean square; 3% of r²SCAN's gap). With the hydroxyl, 13 r²SCAN levels differed in VASP by 0.02 eV (2% of the gap), and 11 lay on average 0.57 eV over the RPA's, HSE06's 0.36 over, DD-PBE0's 0.04 under and HISS's 0.06 over (19, 12, 1 and 2% of G₀W₀'s gap). The correction for images puts its whole charge at the H, which by a model of two point charges lowers its level by about 0.02 eV.", "lab_check": "Nothing that this method gives for defects in this film has been checked against measurements. Against six measured amorphous oxides with Sn or Mg, HSE06's gaps were on average 31% too narrow, and HISS's and DD-PBE0's 12 and 15% off (root mean squares). What follows is of the same method in oxides of In, Ga and Zn alone. We found no measured thermodynamic level or formation energy of this defect in an amorphous film, so those and their trends with composition are unchecked. r²SCAN and HSE06 make H a shallow donor in crystalline ZnO, In₂O₃ and β-Ga₂O₃, as H or muonium is observed to be, while DD-PBE0 and HISS put its (+1/−1) level 0.3 eV under β-Ga₂O₃'s conduction edge. In dense amorphous InGaZnO₄ each method makes the lowest H⁺ stabler than the lowest H⁻ up to the conduction edge, in all eight cells, and in HSE06 no neutral atom was stable at any of 58 sites, as measured carriers and muons imply. A hydroxyl beside two trapped electrons, which was searched after that check, is stabler than the cell's lowest H⁺ at the edge in one of them in DD-PBE0 and HISS, and in none in r²SCAN or HSE06. With no bar set, H⁻'s filled level there (at the 50 or so sites where it stood out from the valence band) was on average 27% shallower in HSE06 than a measured state that grows with H but may be OH's, and 3 to 6% deeper in HISS and DD-PBE0. Five of hydrogen's harmonic wavenumbers in crystalline ZnO and In₂O₃ were 5.3% from measured ones in r²SCAN (root mean square, with the stretches' anharmonicity taken out), which just misses our bar of 5%. HSE06's gap of amorphous InGaZnO₄ is 21% under measured ones, and DD-PBE0's and HISS's are 8 to 9% over.", "cell": {"name": "cell 1", "atoms": "In50 Ti10 O95", "side_Å": 12.64, "film's_density_g/cm³": 6.37, "defects_per_cm³": "5e+20"}, "table_in_r²SCAN": {"columns": "the O and its metals; and at its lowest minimum, H's distances to that O and to the next in Å, the furthest move of an atom of the film in Å, and the energy. Energies are in eV, over the table's lowest.", "rows": ["60 In3 0.976 2.10 0.2 0.32", "61 In4 1.051 1.47 0.4 1.40", "62 In3 1.076 1.39 0.5 0.45", "63 In3Ti 0.980 1.74 0.7 1.16", "64 In4 0.996 1.61 0.8 0.60", "65 InTi2 0.977 2.21 0.2 1.48", "66 InTi 1.002 1.69 0.3 0.24", "67 In2Ti 0.987 1.71 0.9 0.12", "68 In4 0.985 1.83 0.9 0.93", "69 In4 1.001 1.75 1.0 0.89", "70 In3 0.972 2.21 0.4 0.83", "71 Ti3 1.034 1.51 0.3 0.93", "72 In4 1.000 1.69 1.3 0.97", "73 InTi2 1.023 1.59 0.3 1.48", "74 In4 1.011 1.58 0.5 0.80", "75 In3 0.983 1.77 0.5 0.44", "76 In2Ti 0.971 1.86 0.2 1.66", "77 In4 0.994 1.78 0.5 1.16", "78 In3Ti 0.983 1.97 0.3 1.03", "79 In3 0.984 1.92 0.5 0.46", "80 In3 1.030 1.47 0.7 0.35", "81 In2Ti 0.996 1.74 0.8 1.05", "82 In2Ti 0.979 2.07 0.3 0.59", "83 In3 0.986 2.03 0.8 0.56", "84 In4 0.992 1.83 1.0 1.49", "85 In3 0.978 2.08 1.6 0.80", "86 In4 1.013 1.58 0.6 1.12", "87 In4 0.980 1.97 0.4 1.71", "88 In3Ti 0.998 1.73 1.4 0.92", "89 In2Ti2 0.995 1.80 0.5 1.55", "90 In4 0.991 1.72 0.4 1.09", "91 In3 1.027 1.64 0.4 0.92", "92 In2Ti 0.980 1.92 0.8 0.71", "93 In3Ti 0.982 1.90 0.7 1.38", "94 In2Ti2 1.045 1.42 0.9 1.34", "95 In3 0.974 2.05 1.6 0.48", "96 In4 0.988 2.00 0.8 0.78", "97 In3Ti 0.979 2.02 0.3 1.03", "98 In3 0.976 1.90 1.4 0.00", "99 In3 1.000 1.65 0.8 0.66", "100 In3 0.996 1.69 0.3 1.10", "101 In4 1.014 1.65 1.5 0.53", "102 In4 0.973 2.21 0.3 0.82", "103 In3 0.979 2.19 0.2 0.75", "104 In2Ti 1.005 1.65 0.4 0.96", "105 In4 0.973 2.20 0.5 0.97", "106 In4 0.983 1.97 0.4 0.87", "107 InTi 0.966 2.36 0.4 0.69", "108 In2Ti 0.969 2.17 0.4 0.95", "109 In3Ti 0.991 1.73 0.6 1.99", "110 In4 1.035 1.47 0.5 0.82", "111 In2Ti 0.978 2.02 0.3 0.85", "112 In4 0.973 2.51 0.9 1.84", "113 In3Ti 1.072 1.41 0.6 1.30", "114 In4 0.990 1.77 0.2 0.62", "115 In2Ti 1.004 1.77 0.6 1.19", "116 In3Ti 0.978 1.97 0.8 1.16", "117 In3Ti 0.994 1.70 1.5 0.96", "118 In4 1.003 1.65 0.6 1.12", "119 In4 0.966 2.58 1.0 0.59", "120 In3Ti 1.001 1.64 0.4 1.69", "121 In3 0.999 1.69 0.4 0.62", "122 In4 0.986 1.91 1.6 1.02", "123 In3 1.049 1.53 0.4 1.15", "124 InTi2 0.977 2.11 0.5 1.34", "125 In2Ti 1.015 1.62 0.4 0.72", "126 In4 1.008 1.56 0.5 0.83", "127 In3 0.981 1.94 0.2 1.13", "128 In3 0.980 2.08 0.5 0.79", "129 In2Ti 0.976 1.89 0.9 1.40", "130 InTi2 0.970 2.35 0.5 1.24", "131 In2Ti2 0.995 1.75 0.4 1.59", "132 In2Ti 0.976 1.97 1.3 0.77", "133 In2Ti2 0.977 2.00 0.5 1.43", "134 In3Ti 0.995 1.75 0.5 0.68", "135 In4 0.980 2.09 1.0 0.70", "136 In4 0.988 1.65 0.6 0.72", "137 In4 0.992 1.67 0.7 0.44", "138 In2Ti 0.978 2.28 0.3 1.28", "139 In3Ti 0.979 2.06 0.5 0.92", "140 In2Ti 0.972 1.97 0.2 0.68", "141 In3Ti 1.014 1.54 0.7 0.79", "142 In4 0.998 1.77 0.4 1.77", "143 In3Ti 1.020 1.57 0.4 1.33", "144 In4 0.981 1.95 0.6 1.39", "145 In3Ti 1.020 1.57 0.7 1.52", "146 In3 0.994 1.75 0.2 0.17", "147 In3Ti 0.990 1.67 0.7 0.63", "148 In4 1.006 1.66 1.3 0.47", "149 In4 0.985 1.97 0.4 1.46", "150 In4 0.999 1.75 0.6 1.17", "152 In3 0.983 1.86 1.9 0.73", "153 In3 0.982 2.09 0.8 0.51", "154 In2Ti 0.981 2.03 0.2 1.57"], "mean_eV": 0.96, "standard_deviation_eV": 0.41, "mean_by_metals_eV": {"In3": "0.63 at 21 sites", "In2Ti": "0.97 at 15 sites", "In4": "1.00 at 31 sites", "In3Ti": "1.16 at 16 sites", "InTi2": "1.39 at 4 sites", "In2Ti2": "1.48 at 4 sites"}}, "O_on_which_no_minimum_was_kept": {"In2Ti": 1}, "cell's_gap_eV": {"r²SCAN": 1.68, "HSE06": 2.63, "DD-PBE0": 3.25, "HISS": 3.52, "HSE06, relaxed": 2.71}, "lowest_at_charge_+1": [{"site": "O 98 (In3)", "its_metals_in_the_perfect_film_(and_how_many_O_each_has)": "In at 2.09 Å (4 O), In at 2.09 Å (6 O), In at 2.16 Å (6 O)", "hydrogen_is": "a hydroxyl", "hydrogen": [{"nearest_O_Å": 0.975, "next_O_Å": 1.9, "between_those_O_Å": 2.67, "nearest_O's_metals": "In at 2.09 Å (6 O), In at 2.15 Å (6 O)", "Bader_charge_e": 0.62}], "H's_wavenumbers_cm⁻¹": [3560, 922, 772], "film's_change": {"furthest_move": "In by 1.39 Å", "move_over_0.5_Å": "1 In", "bonds_broken": "1 In–O", "bonds_made": "2 In–O"}, "atoms_within_3.5_Å_xyz": "H 0.00 0.00 0.00; O 0.54 0.08 0.81; O -1.75 -0.64 -0.36; In -0.58 -0.97 2.31; In 2.30 -1.03 0.67; O -1.84 2.11 0.29; Ti -2.79 0.51 0.39; O 2.35 -0.56 -1.55; O -0.57 0.11 -3.04; O -2.58 -0.14 2.12; O -1.22 -2.81 1.42; In -1.96 -2.78 -0.52; O 1.81 -2.95 -0.12; O -0.56 -2.71 -2.12", "formation_energy_eV": {"r²SCAN": -1.37, "HSE06": -1.25, "DD-PBE0": -0.96, "HISS": -0.99, "HSE06, relaxed": -1.24}}, {"site": "O 67 (In2Ti)", "its_metals_in_the_perfect_film_(and_how_many_O_each_has)": "Ti at 1.93 Å (6 O), In at 2.17 Å (5 O), In at 2.25 Å (6 O)", "hydrogen_is": "a hydroxyl", "hydrogen": [{"nearest_O_Å": 0.986, "next_O_Å": 1.71, "between_those_O_Å": 2.67, "nearest_O's_metals": "In at 2.11 Å (5 O), In at 2.15 Å (6 O)", "Bader_charge_e": 0.62}], "H's_wavenumbers_cm⁻¹": [3263, 1138, 818], "film's_change": {"furthest_move": "O by 0.87 Å", "move_over_0.5_Å": "3 O, 1 In and 1 Ti", "bonds_broken": "5 In–O and 1 Ti–O", "bonds_made": "3 In–O"}, "atoms_within_3.5_Å_xyz": "H 0.00 0.00 0.00; O 0.27 -0.65 0.69; O -0.06 1.24 -1.18; In 0.48 0.36 2.54; Ti 1.83 1.06 -1.61; In -0.01 -2.69 0.07; O -0.60 2.22 1.56; In -1.69 2.38 -0.33; O -1.97 -2.14 -0.43; O -3.02 0.63 -0.48; O 1.11 -0.07 -3.00; O 3.09 -0.14 -1.02; In -1.05 0.90 -3.07; O 2.02 2.71 -0.49; Ti -3.25 -1.08 0.24", "formation_energy_eV": {"r²SCAN": -1.25, "HSE06": -1.33, "DD-PBE0": -1.02, "HISS": -1.2, "HSE06, relaxed": -1.3}}], "lowest_H⁻_at_charge_−1,_from_149_starts": [{"hydrogen_is": "H on metal", "hydrogen": [{"nearest_O_Å": 2.473, "its_metals": "In at 1.71 Å (3 O), In at 2.33 Å (5 O)", "Bader_charge_e": -0.33}], "H's_wavenumbers_cm⁻¹": [1799, 678, 501], "film's_change": {"furthest_move": "O by 0.76 Å", "move_over_0.5_Å": "1 O", "bonds_broken": "1 In–O"}, "atoms_within_3.5_Å_xyz": "H 0.00 0.00 0.00; In 0.54 0.13 1.62; In 0.72 -1.47 -1.66; O 0.22 0.54 -2.40; O -0.83 2.40 0.31; O -1.35 -1.71 -1.62; O 1.64 -2.41 -0.03; O 2.61 -0.22 1.32; O -2.30 0.34 1.84; In 0.00 2.51 -1.64; O 0.08 -1.67 2.57; O 1.91 2.34 -0.82; Ti -2.47 1.88 0.60; O -2.92 0.88 -0.92; In -1.94 -0.05 -2.66", "formation_energy_eV": {"r²SCAN": 0.63, "HSE06": 0.48, "DD-PBE0": 0.19, "HISS": 0.08, "HSE06, relaxed": 0.37}}, {"hydrogen_is": "H on metal", "hydrogen": [{"nearest_O_Å": 2.415, "its_metals": "In at 1.77 Å (4 O), In at 1.81 Å (5 O)", "Bader_charge_e": -0.41}], "H's_wavenumbers_cm⁻¹": [1905, 925, 601], "film's_change": {"furthest_move": "O by 1.61 Å", "move_over_0.5_Å": "3 O and 1 Ti", "bonds_broken": "4 In–O", "bonds_made": "3 In–O and 1 Ti–O"}, "atoms_within_3.5_Å_xyz": "H 0.00 0.00 0.00; In 0.11 -1.67 -0.59; In 0.98 1.51 0.22; O -1.33 1.89 0.70; O -1.45 -1.67 1.07; O 2.07 0.04 1.37; O -1.92 0.28 -1.71; In -2.51 0.14 1.02; O 0.75 -0.91 -2.48; O 0.48 2.06 -1.80; O 2.04 -2.41 -0.33; In -1.68 2.41 -1.41; O 0.01 -0.62 3.21", "formation_energy_eV": {"r²SCAN": 0.77, "HSE06": 0.67, "DD-PBE0": 0.38, "HISS": 0.31, "HSE06, relaxed": 0.62}}], "level_(+1/−1)_with_H⁻_alone_at_−1,_from_the_conduction_edge_eV": {"r²SCAN": 1.0, "HSE06": 0.9, "DD-PBE0": 0.61, "HISS": 0.64, "HSE06, relaxed": 0.83}, "methods_agree_on_its_sign": true, "lowest_hydroxyls_beside_two_trapped_electrons_at_charge_−1,_from_242_starts": [{"hydrogen_is": "a hydroxyl", "hydrogen": [{"nearest_O_Å": 1.0, "next_O_Å": 1.64, "between_those_O_Å": 2.63, "nearest_O's_metals": "In at 2.10 Å (6 O), In at 2.13 Å (6 O)", "Bader_charge_e": 0.62}], "trapped_electrons": {"of_the_highest_filled_level": "In with 3 O has 25% (and gains 0.71 e), In with 4 O has 14% (and gains 0.38 e)", "closest_of_those_metals": "In–In at 2.75 Å, against 4.46 in the perfect film"}, "H's_wavenumbers_cm⁻¹": [2992, 1144, 971], "film's_change": {"furthest_move": "In by 2.21 Å", "move_over_0.5_Å": "2 In and 3 O", "bonds_broken": "4 In–O", "bonds_made": "4 In–O"}, "atoms_within_3.5_Å_xyz": "H 0.00 0.00 0.00; O 0.49 -0.71 0.52; O -0.68 1.14 -0.96; O 0.65 -1.11 -2.22; In 2.56 -0.63 0.02; In 0.60 -0.48 2.60; In -1.51 2.11 0.81; In -1.00 -2.10 -1.59; In 0.96 0.95 -2.49; O -2.49 -1.26 -0.49; O 0.07 1.73 2.30; O 2.71 1.09 -1.23; O -1.38 -1.16 2.97", "formation_energy_eV": {"r²SCAN": -0.3, "HSE06": -0.44, "DD-PBE0": -0.73, "HISS": -0.6, "HSE06, relaxed": -0.48}, "notes": ["The film doesn't go back once this form is undone, but in r²SCAN stays 0.17 eV over where it began, which could hide a gain of its own."]}, {"hydrogen_is": "a hydroxyl", "hydrogen": [{"nearest_O_Å": 0.971, "next_O_Å": 2.18, "between_those_O_Å": 3.12, "nearest_O's_metals": "In at 2.05 Å (6 O), In at 2.15 Å (6 O)", "Bader_charge_e": 0.62}], "trapped_electrons": {"of_the_highest_filled_level": "In with 4 O has 28% (and gains 0.70 e), In with 5 O has 4% (and gains 0.12 e)", "closest_of_those_metals": "In–In at 2.93 Å, against 3.97 in the perfect film"}, "H's_wavenumbers_cm⁻¹": [3630, 873, 525], "film's_change": {"furthest_move": "In by 1.99 Å", "move_over_0.5_Å": "1 In and 1 O", "bonds_broken": "3 In–O", "bonds_made": "3 In–O"}, "atoms_within_3.5_Å_xyz": "H 0.00 0.00 0.00; O 0.33 -0.78 0.48; O -0.38 1.54 -1.50; In 1.04 -0.62 2.40; In 1.34 -2.36 -0.56; O 1.39 -0.97 -2.21; O 0.70 2.18 1.65; In 0.59 3.05 -0.46; O -0.62 0.43 3.13; In 0.93 0.91 -2.97; O -0.66 -3.13 -0.75; In -3.03 -1.61 -0.05", "formation_energy_eV": {"r²SCAN": -0.26, "HSE06": -0.4, "DD-PBE0": -0.66, "HISS": -0.58, "HSE06, relaxed": -0.5}, "notes": ["Here, in r²SCAN, HSE06 and HISS, the highest filled level lies over the conduction edge or within 0.3 eV of it, so in a larger cell the band may take its electrons.", "The film doesn't go back once this form is undone, but in r²SCAN stays 0.23 eV over where it began, which could hide a gain of its own."]}, {"hydrogen_is": "a hydroxyl", "hydrogen": [{"nearest_O_Å": 0.971, "next_O_Å": 2.38, "between_those_O_Å": 3.33, "nearest_O's_metals": "In at 2.21 Å (5 O), Ti at 2.35 Å (5 O), In at 2.59 Å (4 O)", "Bader_charge_e": 0.57}], "trapped_electrons": {"of_the_highest_filled_level": "In with 4 O has 19% (and gains 0.51 e), In with 4 O has 17% (and gains 0.50 e)", "closest_of_those_metals": "In–In at 2.79 Å, against 3.35 in the perfect film"}, "H's_wavenumbers_cm⁻¹": [3662, 872, 650], "film's_change": {"furthest_move": "O by 1.60 Å", "move_over_0.5_Å": "3 O and 1 In", "bonds_broken": "4 In–O and 1 Ti–O", "bonds_made": "2 In–O and 1 Ti–O"}, "atoms_within_3.5_Å_xyz": "H 0.00 0.00 0.00; O 0.57 0.72 0.32; O -1.02 -1.76 -1.22; In -0.62 2.59 0.43; Ti 1.52 -0.14 2.28; O -0.20 -0.43 2.80; In 2.38 0.85 -1.53; O 1.51 -0.87 -2.41; O 2.67 -1.04 1.20; O -2.15 2.18 -0.85; O 0.61 -2.76 1.78; In -0.38 -1.07 -3.20; O -3.25 -0.88 0.67; In -0.25 -3.44 0.02", "formation_energy_eV": {"r²SCAN": -0.03, "HSE06": -0.1, "DD-PBE0": -0.39, "HISS": -0.25, "HSE06, relaxed": -0.16}, "notes": ["Here, in r²SCAN, the highest filled level lies over the conduction edge or within 0.3 eV of it, so in a larger cell the band may take its electrons.", "The film doesn't go back once this form is undone, but in r²SCAN stays 0.10 eV over where it began, which could hide a gain of its own."]}], "that_level_with_the_lower_of_H⁻_and_a_hydroxyl_beside_two_trapped_electrons_eV": {"r²SCAN": 0.53, "HSE06": 0.45, "DD-PBE0": 0.15, "HISS": 0.3, "HSE06, relaxed": 0.4}, "methods_agree_on_that_one's_sign": true, "notes": ["The defect was undone at 37 minima of charge +1, and gains of up to 0.18 eV were added back at 3 of all 281."], "run_times": ["rough r²SCAN relaxations of a search, in our DFT code, 141 runs (155 to 156 atoms): 56 to 2,870 s each on 4 vCPUs (AMD EPYC, AMD EPYC 9755, Intel Xeon).", "r²SCAN single points at the search's sites, with the search for lower states, in our DFT code, 4 runs (156 atoms): 126 to 213 s each on one H100.", "r²SCAN relaxation and single point, in our DFT code, 13 runs (155 to 156 atoms): 218 to 988 s each on 8 vCPUs (AMD EPYC, AMD EPYC 9755, Intel Xeon).", "single points in HSE06, DD-PBE0, HISS, with the search for lower states, in our DFT code, 21 runs (155 to 156 atoms): 39 to 81 s each on one H100.", "HSE06 relaxation and single point, in our DFT code, 10 runs (155 to 156 atoms): 21 to 26 s each on one H100.", "single points in r²SCAN, HSE06, DD-PBE0, HISS, with the search for lower states, in our DFT code (155 atoms): 115 s on one H100.", "single points in HSE06, with the search for lower states, in our DFT code (155 atoms): 37 s on one H100.", "the whole cell's rough r²SCAN force constants, by finite differences, in our DFT code, 16 runs (156 atoms): 109 to 168 s each on one H100.", "r²SCAN saddle search and single point, in our DFT code, 11 runs (156 atoms): 318 to 1,030 s each on 8 vCPUs (AMD EPYC, AMD EPYC 9755, Intel Xeon).", "HSE06 saddle search and single point, in our DFT code, 11 runs (156 atoms): 29 to 87 s each on one H100.", "the molecule H₂ in each method, in our DFT code (2 atoms): 312 s on 8 vCPUs (Intel Xeon).", "r²SCAN force constants by finite differences, in our DFT code, 9 runs (156 atoms): 214 to 601 s each on 8 vCPUs (AMD EPYC, AMD EPYC 9755)."]}